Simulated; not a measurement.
{"formula": "CdIn4P4S", "space_group": "R3m", "property": "relaxed structure and formation energy", "method": {"name": "r²SCAN+rVV10", "program": "dft", "known_error": "On compounds with a large volume per atom in our tests, it missed measured formation enthalpies by 0.06 eV per atom and volumes by 1.7% on average. Its competing phases and elements may have used any of our builds. Put on one zero, their energies agreed within 0.13 meV per atom in nine of ten, but about one magnetic run in fifty ended in another state."}, "notes": ["A learned potential took the relaxation's first steps, and DFT finished it. No distortion of lower symmetry was looked for, except any that an order of spins or orbitals brings, so the crystal may be unstable against one.", "The hull is built from a list of measured and predicted phases of these elements, in the same method. Most of those were relaxed by a learned potential and then loosely by DFT, which in a few left the potential's cell as it was.", "A label such as In1 counts that element's sites, in the structure's order.", "Our list of phases has no other structure of this formula, so none was compared."], "caution": "Some of these results are doubtful; see the notes after them.", "structure": {"cell": {"a": 4.156, "c": 50.997}, "sites": [["Cd", "3a", 0, 0, 0], ["In", "3a", 0, 0, 0.1988], ["In", "3a", 0, 0, 0.3988], ["In", "3a", 0, 0, 0.5985], ["In", "3a", 0, 0, 0.7988], ["P", "3a", 0, 0, 0.0491], ["P", "3a", 0, 0, 0.2492], ["P", "3a", 0, 0, 0.4491], ["P", "3a", 0, 0, 0.8491], ["S", "3a", 0, 0, 0.6475]], "relaxed_in": "r²SCAN+rVV10", "before_relaxation": {"source": "a calculated one, made by putting other elements into a structure from the Materials Project or the Crystallography Open Database and relaxing it with the learned potential PET-OMat", "space_group": "R3m", "cell": {"a": 4.213, "c": 51.582}, "sites": [["Cd", "3a", 0, 0, 0], ["In", "3a", 0, 0, 0.1987], ["In", "3a", 0, 0, 0.3988], ["In", "3a", 0, 0, 0.5984], ["In", "3a", 0, 0, 0.7987], ["P", "3a", 0, 0, 0.0491], ["P", "3a", 0, 0, 0.2491], ["P", "3a", 0, 0, 0.4491], ["P", "3a", 0, 0, 0.8491], ["S", "3a", 0, 0, 0.6474]]}}, "values": {"formation_energy_eV_per_atom": -0.431, "energy_above_hull_meV_per_atom": 8, "cohesive_energy_eV_per_atom": 3.35, "band_gap_eV": 0.93, "gap_is_direct": true, "least_direct_gap_eV": 0.93, "density_g_per_cm3": 4.75, "volume_Å3_per_atom": 25.43, "magnetic_order": "none", "dimensions_of_bonding": 3, "is_polar": true, "nearest_neighbours_Å": {"Cd–P": 2.5, "In–S": 2.5, "In–P": 2.53}, "neighbours": {"Cd": "1 P at 2.50 Å and 3 S at 2.59 Å [CdPS₃ tetrahedron]", "In1, In2 and In4": "4 P at 2.54 to 2.57 Å [InP₄ tetrahedron]", "In3": "1 S at 2.50 Å and 3 P at 2.53 Å [InSP₃ tetrahedron]", "P1": "1 Cd at 2.50 Å and 3 In at 2.54 Å", "P2, P3 and P4": "4 In at 2.53 to 2.57 Å", "S": "1 In at 2.50 Å and 3 Cd at 2.59 Å"}, "lowest_mixture_of_other_formulas": [{"formula": "InP", "space_group": "F-43m", "share_of_atoms": 0.8, "formation_energy_eV_per_atom": -0.353, "structure_is_from": "the Materials Project"}, {"formula": "CdS", "space_group": "P6_3mc", "share_of_atoms": 0.2, "formation_energy_eV_per_atom": -0.786, "structure_is_from": "the Materials Project"}], "energy_above_that_mixture_meV_per_atom": 8}, "notes_on_the_results": {"notes": ["Through its 1 P and 3 S, Cd shares corners with 6 Cd (Cd–S–Cd 107°) and 6 In. Through their 4 P, In1 and In4 each share corners with 12 In (In–P–In 109 to 110°). Through its 4 P, In2 shares corners with 3 Cd and 9 In (In–P–In 109 to 110°). Through its 3 P and 1 S, In3 shares corners with 3 Cd and 9 In (In–P–In 109 to 110°).", "The formation energy is relative to hcp Cd, fcc In, black P (measured enthalpies usually start from red P or else from white P, which lies higher) and orthorhombic S₈.", "No moments survive from a start with parallel spins.", "The band gap is direct, at Γ.", "At its size, the gap in r²SCAN+rVV10 is typically 20 to 40% too narrow, by our tests, and can be under half the real one."]}, "run_times": {"relaxation_and_ground_state": ["The learned potential PET-MAD, first guess at the structure, which DFT may not use (10 atoms): 8 s on 4 vCPUs (AMD EPYC).", "r²SCAN+rVV10 single point, 3 runs (10 atoms): from 14 s (49 k-points, spin-polarised) to 15 s (196 k-points) on 4 vCPUs, summing to 44 s.", "r²SCAN+rVV10 relaxation (10 atoms, 100 k-points, 5 steps): 7 s on 16 vCPUs (AMD EPYC).", "r²SCAN+rVV10 single point with band energies (10 atoms, 121 k-points, bands at 72 k-points): 10 s on 16 vCPUs (AMD EPYC).", "r²SCAN+rVV10 single point with band energies (10 atoms, 121 k-points, bands at 3 k-points): 11 s on 4 vCPUs (AMD EPYC).", "Together these used 8.7 vCPU-minutes."]}}